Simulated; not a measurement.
{"formula": "RbBa(BF4)F2", "space_group": "P1", "property": "relaxed structure and formation energy", "method": {"name": "r²SCAN", "program": "dft", "known_error": "On oxides and halides in our tests, it missed measured formation enthalpies by 0.07 eV per atom and volumes by 1% on average. Its competing phases and elements may have used any of our builds. Put on one zero, their energies agreed within 0.13 meV per atom in nine of ten, but about one magnetic run in fifty ended in another state."}, "notes": ["The hull is built from a list of measured and predicted phases of these elements, in the same method. Most of those were relaxed by a learned potential and then loosely by DFT, which in a few left the potential's cell as it was.", "A label such as F1 counts that element's sites, in the structure's order.", "The formation energy is relative to bcc Rb, bcc Ba, α-rhombohedral B and F₂ molecules.", "Our list of phases has no other structure of this formula, so none was compared.", "The gap of a halide in r²SCAN is typically 25 to 35% too narrow, by our tests."], "caution": "Some of these results are doubtful; see the notes after them.", "structure": {"cell": {"a": 4.572, "b": 4.49, "c": 7.722, "alpha": 105.84, "beta": 106.56, "gamma": 91.04}, "sites": [["Rb", "1a", 0, 0, 0], ["Ba", "1a", 0.3163, 0.3163, 0.6161], ["B", "1a", 0.6939, 0.5978, 0.3032], ["F", "1a", 0.3851, 0.898, 0.781], ["F", "1a", 0.6771, 0.2893, 0.3157], ["F", "1a", 0.5017, 0.608, 0.1306], ["F", "1a", 0.6164, 0.7902, 0.4552], ["F", "1a", 0.889, 0.3966, 0.7713], ["F", "1a", 1.0008, 0.6861, 0.3199]], "relaxed_in": "r²SCAN", "before_relaxation": {"source": "a calculated one from the Alexandria database", "space_group": "P1", "cell": {"a": 4.863, "b": 4.912, "c": 7.328, "alpha": 96.06, "beta": 106.22, "gamma": 90.77}, "sites": [["Rb", "1a", 0, 0, 0], ["Ba", "1a", 0.3587, 0.4643, 0.6628], ["B", "1a", 0.6395, 0.5316, 0.2727], ["F", "1a", 0.395, 0.9837, 0.7755], ["F", "1a", 0.4968, 0.2886, 0.2947], ["F", "1a", 0.5259, 0.6052, 0.0856], ["F", "1a", 0.6062, 0.7429, 0.4096], ["F", "1a", 0.9101, 0.4649, 0.7885], ["F", "1a", 0.9372, 0.4833, 0.3026]]}}, "values": {"formation_energy_eV_per_atom": -3.498, "energy_above_hull_meV_per_atom": 66, "cohesive_energy_eV_per_atom": 5.08, "band_gap_eV": 7.23, "gap_is_direct": false, "least_direct_gap_eV": 7.34, "density_g_per_cm3": 3.97, "volume_Å3_per_atom": 16.16, "magnetic_order": "none", "dimensions_of_bonding": 3, "is_polar": true, "nearest_neighbours_Å": {"B–F": 1.39, "Ba–F": 2.52, "Rb–F": 2.73}, "neighbours": {"Rb": "11 F at 2.73 to 3.38 Å [1 more F at 3.70 Å]", "Ba": "10 F (4 at 2.52 to 2.55 and 6 at 2.91 to 3.22 Å) [2 more F at 3.64 to 3.66 Å]", "B": "4 F (2 at 1.39, 1 at 1.41 and 1 at 1.42 Å)", "F1 and F5": "2 Ba at 2.52 to 2.55 Å and 2 Rb at 2.73 to 2.79 Å", "F2 and F6": "1 B at 1.41 to 1.42 Å, 2 Ba at 3.12 to 3.22 Å and 2 Rb at 3.16 to 3.38 Å", "F3": "1 B at 1.39 Å and 3 Rb (1 at 3.03, 1 at 3.27 and 1 at 3.38 Å)", "F4": "1 B at 1.39 Å and 2 Ba at 2.91 and 3.20 Å"}, "shortest_distances_of_other_pairs_Å": {"Rb–B": 3.64}, "lowest_mixture_of_other_formulas": [{"formula": "RbBF4", "space_group": "Pnma", "share_of_atoms": 0.667, "formation_energy_eV_per_atom": -3.255, "structure_is_from": "the Materials Project"}, {"formula": "BaF2", "space_group": "Fm-3m", "share_of_atoms": 0.333, "formation_energy_eV_per_atom": -4.183, "structure_is_from": "the Materials Project"}], "energy_above_that_mixture_meV_per_atom": 66}, "notes_on_the_results": {"notes": ["DFT reaches this structure both by itself and after a learned potential has taken the relaxation's first steps. No distortion of lower symmetry was looked for, except any that an order of spins or orbitals brings, so the crystal may be unstable against one.", "The crystal's relaxation moved far from the starting structure.", "Through its 10 F, Ba shares faces with 2 Ba, edges with 2 Ba and 2 B, and corners with 2 B. Through its 4 F, B shares edges with 2 Ba, and corners with 2 Ba. That count leaves out Rb.", "No moments survive from a start with parallel spins.", "The band gap is indirect, from the zone-boundary point k = (0.5, 0.5, −0.5) to Γ. The least direct gap lies at Γ. Here k is in the reciprocal axes of the conventional cell."]}, "run_times": {"relaxation_and_ground_state": ["The learned potential PET-MAD, first guess at the structure, which DFT may not use (9 atoms): 24 s on 4 vCPUs (AMD EPYC).", "r²SCAN single point, 2 runs (9 atoms, 72 k-points, spin-polarised): 17 to 19 s each on 4 vCPUs (Intel Xeon).", "r²SCAN single point (9 atoms, 280 k-points): 11 s on 16 vCPUs (Intel Xeon).", "r²SCAN relaxation (9 atoms, 72 k-points, 6 steps): 11 s on 16 vCPUs (Intel Xeon).", "r²SCAN relaxation, 2 runs (9 atoms): 10 s (48 k-points, 2 steps) and 45 s (36 k-points, 12 steps) on 4 vCPUs (Intel Xeon).", "r²SCAN single point with band energies (9 atoms, 72 k-points, bands at 260 k-points): 14 s on 16 vCPUs (Intel Xeon).", "r²SCAN single point with band energies, 2 runs (9 atoms, 72 k-points): 15 s (bands at 29 k-points) and 15 s (bands at 15 k-points) on 4 vCPUs (Intel Xeon).", "Together these used 19 vCPU-minutes."]}}